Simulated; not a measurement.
{"formula": "GaAlAs2", "space_group": "P-4m2", "property": "core-level shift in X-ray photoemission", "of": {"line": "Ga 2p", "reference": "gallium, in space group 64"}, "method": {"name": "r²SCAN without spin–orbit coupling, with a core electron taken out of one atom in a supercell of 32 atoms, and the valence electrons relaxed (ΔSCF). Our own script subtracts the reference crystal's result", "program": "VASP 6.6.1, with our DFT code and pydefect 0.10.1 for a charged supercell's images", "known_error": "In our tests on 31 lines of mostly covalent crystals with a gap and no oxygen or halogen, it missed the measured shifts by 0.3 eV on average, usually too high, and by about 0.9 in diamond, AlN and ZnS, while in ionic oxides most shifts were about 1 eV too high."}, "notes": ["The hole leaves the supercell charged. The screening part includes a correction of +0.24 eV for its periodic images, with the electrons' permittivity of 9.7 that our DFT code gives in r²SCAN.", "Counted from the valence band's top, as the known error's measurements of such crystals are too, a shift tells as much of that top as of the atom's charge. Counted from the Fermi level, as most spectra are, the line would lie higher by up to that top's real distance from the conduction band. The top is r²SCAN's, whose error differs between kinds of state, so a small shift between two crystals with unlike tops may be the functional's.", "A positive shift is a higher binding energy than the reference's. The initial-state part is from the level's depth in the ground state, and the screening part is positive where the hole is screened less well than in the reference. Satellites, vibrations and surfaces are left out.", "The level's depth is from the crystal's own cell, and the screening part from two runs of the supercell with the same settings, with the hole and without. There the hole's atom is a species of its own, and the others may have softer PAW files.", "The reference was calculated at its measured structure.", "The remaining notes are on the crystal's structure and ground state.", "The gap in r²SCAN is typically 20 to 30% too narrow, by our tests."], "values": {"binding_energy_from_the_valence_band_top_eV": 1116.49, "binding_energy_shift_eV": 0.09, "initial_state_part_eV": -0.53, "screening_part_eV": 0.62, "counted_from": "the valence band's top", "reference_counted_from": "the Fermi level"}, "structure": {"cell": {"a": 4.013, "c": 5.668}, "sites": [["Ga", "1a", 0, 0, 0], ["Al", "1c", 0.5, 0.5, 0.5], ["As", "2g", 0, 0.5, 0.2507]], "relaxed_in": "r²SCAN", "starting_structure": "a calculated one from the Open Quantum Materials Database"}, "ground_state": {"method": "r²SCAN", "program": "our DFT code", "energy_above_hull_meV_per_atom": 4, "magnetic_order": "none"}, "run_times": {"this_property": ["Our DFT code, r²SCAN DFPT permittivity and Born charges with their ground state (4 atoms, 245 k-points, 968-point k-mesh for the density and further k-points of its own for the field's response): 42 s on 4 vCPUs (AMD EPYC).", "pydefect, image-charge correction: 2 s on 4 vCPUs (Intel Xeon).", "Its runs, timed or not, include those on its reference."]}}